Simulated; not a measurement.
{"formula": "Rb3Pr2TbS6", "space_group": "C2/m", "property": "refractive index and optical absorption", "method": {"name": "r²SCAN+rVV10 by independent particles, moved to HSE06's gap, without excitons, local fields, phonons or spin–orbit coupling", "program": "our DFT code", "known_error": "We have no test with 4f electrons held in the core, and in our tests on 54 other crystals with direct gaps over 1.2 eV, it missed the refractive index measured below the gap by 3% on average."}, "notes": ["The 4f electrons of Pr and Tb are held in the core, so every transition from or to them is missing, and the real crystal can absorb light below these onsets.", "The onsets share the error of HSE06's gap. In our tests on six semiconductors with 4f electrons in the core, HSE06's gap was narrower than the measured one, mostly an edge of absorption, by 0.35 eV on average and by up to 0.6.", "Coordinates of k are in the reciprocal axes of the conventional cell.", "The remaining notes are on the crystal's structure and ground state.", "Pr and Tb are calculated as trivalent, with their 4f electrons held in the core, so those moments and levels are left out. Their PAW files are pslibrary's, regenerated with an added f projector that was set by agreement with VASP.", "The gap in r²SCAN+rVV10 is usually too narrow, but the 4f levels that are left out, above all Pr's and Tb's, can really lie inside a wide gap, and make the real one narrower still."], "values": {"refractive_index_at_long_wavelengths": 2.16, "electronic_permittivity": 4.65, "refractive_index_at_589_nm": 2.26, "refractive_index_at_589_nm_by_polarisation": {"perpendicular to the ab plane": 2.18, "along b": 2.31, "along a": 2.31}, "birefringence_at_long_wavelengths": 0.104, "birefringence_at_589_nm": 0.132, "abbe_number": 14, "onset_of_direct_absorption_at_1_per_μm_eV": 3.6, "onset_above_band_gap_eV": 0.47, "onset_of_direct_absorption_at_10_per_μm_eV": 3.71, "direct_absorption_at_589_nm_per_μm": 0, "efficiency_of_an_ideal_solar_cell_0.5_μm_thick_by_direct_absorption_percent": 0.8}, "structure": {"cell": {"a": 7.228, "b": 12.519, "c": 7.999, "beta": 107.54}, "sites": [["Rb", "2a", 0, 0, 0], ["Rb", "4g", 0, 0.3319, 0], ["Pr", "4h", 0, 0.1666, 0.5], ["Tb", "2d", 0, 0.5, 0.5], ["S", "4i", 0.2428, 0, 0.6992], ["S", "8j", 0.2283, 0.3381, 0.6991]], "relaxed_in": "r²SCAN+rVV10", "starting_structure": "a calculated one from the Alexandria database"}, "ground_state": {"method": "r²SCAN+rVV10", "program": "our DFT code", "energy_above_hull_meV_per_atom": 4, "magnetic_order_without_4f_moments": "none"}, "notes_on_the_results": {"notes": ["Every transition is moved up by 0.63 eV, which makes the least direct gap 3.44 eV, as in HSE06. The band gap in HSE06 is 3.13 eV, and without phonons nothing is absorbed between the two.", "The transition across r²SCAN+rVV10's least direct gap, at the zone-boundary point k = (0.5, 0.5, −0.5), is forbidden or nearly so: its Kane energy 2|p|²/m is under 0.01 eV. The first transition at that point whose mean Kane energy is 1 eV or more lies 0.19 eV higher.", "The polarisations' onsets lie close together: their spread, from where one reaches 1 per μm to where all do, is 0.02 eV.", "Up to 10 eV, the mean ε₂, smoothed by 0.1 eV, has peaks of 6.1 at 4.4 eV and 7.8 at 6.9 eV.", "Sunlight (AM1.5G) offers 1.2 mA/cm² above the band gap of 3.13 eV, of which a film 500 nm thick on a mirror, with no reflection at its front, absorbs 0.3 by direct transitions. With only the radiative loss of a perfect absorber with that gap, a film's efficiency would be 0.8%. With so indirect a gap a real film also absorbs with a phonon's help, as silicon does, and could be far more efficient."]}, "run_times": {"this_property": ["Our DFT code, HSE06 single point with band energies (12 atoms, 30 k-points, bands at 4 k-points): 3.8 min on 16 vCPUs (Intel Xeon).", "Our DFT code, r²SCAN+rVV10 single point with independent-particle optics (12 atoms, 48 k-points, 125 bands, k·p interpolation between the k-points): 2.8 min on 4 vCPUs (Intel Xeon).", "Our DFT code, r²SCAN+rVV10 single point with independent-particle optics (12 atoms, 48 k-points, 1 k-point for the optics, 42 empty bands): 50 s on 4 vCPUs (Intel Xeon).", "Together these used 75 vCPU-minutes."]}}